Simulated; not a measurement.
{"formula": "SrSnO3", "space_group": "I4/mcm", "property": "point defect", "of": {"defect": "Li on Sr's site"}, "method": {"name": "r²SCAN supercell at one k-point, searched from several starting structures in PBEsol, corrected for its size, and set against HSE06's band edges", "program": "VASP 6.6.1, with our DFT code for the band edges and the permittivity, and pydefect 0.10.1 for the correction", "known_error": "Twenty-four acceptors' levels were 0.26 eV from measured ones on average, and mostly too deep, and localised holes were up to 0.8 eV too deep; formation energies were 0.5 eV off for Schottky and Frenkel pairs, nearly all in halides, and a like calculation of neutral oxygen vacancies was 0.8 eV off."}, "notes": ["Charges from +1 to −1 were calculated, in a supercell of 60 atoms whose images lie 9.9 Å apart. There, at one mean-value k-point, away from Γ, VASP relaxed eight defect structures with PBEsol, and then, with r²SCAN, the best at each charge that the defect held. A relaxation stops, often at its first step in the second functional, once it is predicted to gain under 4 meV more in the first or 8 meV in the second, and that gain is counted. One that runs out of steps may have up to 50 meV left. The size correction (after Kumagai and Oba) uses a static permittivity of 15.2 to 18.8 by axis.", "The remaining notes are on the crystal's structure and ground state.", "A real form can lie above another if it is made at high pressure or temperature. DFT can also misrank two forms, as r²SCAN puts rutile above anatase, and hcp Co above bcc.", "The gap in r²SCAN is typically 20 to 30% too narrow, by our tests."], "caution": "Some of these results are doubtful; see the notes after them.", "structure": {"cell": {"a": 5.675, "c": 8.225}, "sites": [["Sr", "4b", 0, 0.5, 0.25], ["Sn", "4c", 0, 0, 0], ["O", "4a", 0, 0, 0.25], ["O", "8h", 0.1979, 0.6979, 0]], "relaxed_in": "r²SCAN", "starting_structure": "a calculated one from the Materials Project"}, "values": {"host_band_gap_eV": 3.48, "stable_charges": [1, 0, -1], "transition_levels": [{"charges": "+1/0", "above_valence_band_eV": null, "below_conduction_band_eV": null}, {"charges": "0/-1", "above_valence_band_eV": 0.99, "below_conduction_band_eV": 2.49, "kind": "hole localised at the defect"}], "formation_energy_with_fermi_level_at_valence_band_top_eV": {"+1": 2.33, "0": 2.45, "-1": 3.44}, "formation_energy_with_fermi_level_in_mid_gap_eV": 1.7, "growth_for_these_energies": {"favours_the_defect": "most", "chemical_potentials_from_elements_at_0_K_eV": {"Li": -2.83, "Sr": -5.67}, "in_equilibrium_with": ["O₂ gas at 1000 K and 1 bar", "solid SnO₂ from the Materials Project", "solid Li₂SnO₃"]}, "unpaired_electrons": {"+1": 0, "0": 1, "-1": 0}, "capture_of_a_carrier": {"charge_before": 0, "captures": "electron", "zero_phonon_line_eV": 2.49, "relaxation_energy_eV": 1.03, "mean_phonon_energy_meV": 50, "huang_rhys_factor": 20.4, "classical_barrier_to_nonradiative_capture_eV": 0.52, "emission_peak_if_radiative_eV": 1.46, "emission_width_at_300_K_eV": 0.62}}, "ground_state": {"method": "r²SCAN", "program": "our DFT code", "energy_above_hull_meV_per_atom": 7, "magnetic_order": "none"}, "notes_on_the_results": {"notes": ["Aligned by the mean electrostatic potential, HSE06's valence-band top lies 0.82 eV below r²SCAN's, and its conduction-band bottom 0.09 eV above r²SCAN's, whose gap is 2.57 eV with the supercell's settings. These values leave out spin–orbit coupling, which hardly changes the ground state's gap. Unless it is said below, a deep level stays put while those edges move, so its depth changes by that edge's shift.", "The level (+1/0) isn't settled, since if the localised hole comes out too deep, it comes out too near the valence band. The crossing (+1/−1) doesn't depend on that, and lies 0.56 eV above the valence-band top. At the level (0/−1) the hole is localised on a single O (one with 2 Sn and 2 Sr neighbours). Its energy is taken from the orbital that it empties, in the distorted cell with that orbital filled, since r²SCAN would spread it out, and moves with the valence-band top from r²SCAN to HSE06.", "At a charge of −1, it has 4 O at 2.01 to 2.86 Å, where Sr had 8 O at 2.60 to 2.84 Å (of which 4 O are now 3.02 to 3.44 Å away), and lies 0.6 Å off the site. At a charge of +1, it has 6 O at 2.06 to 3.02 Å, where Sr had 8 O at 2.60 to 2.84 Å (of which 2 O are now 3.39 to 3.45 Å away), and lies 0.7 Å off the site, and one O atom has moved 1.4 Å off its site. At a charge of 0 the defect has the localised hole. 76% of its orbital is on one O. The O's 2 bonds to Sn, of 2.03 Å, lengthen by 0.09 Å, and its 2 bonds to Sr, of 2.69 to 3.10 Å, change by between −0.10 and +0.14 Å. Farther out, one Li at 3.02 Å moves most, by 0.31 Å outwards.", "At a charge of 0 the defect can capture an electron from the conduction-band bottom, which frees 2.49 eV. The atoms then move, by 3.0 amu^½ Å in mass-weighted distance, and give 1.03 eV to phonons, so the emission peaks at 1.46 eV. Of that relaxation, 0.41 eV is the correction for the cell's size, mostly for the ions' polarisation beyond it. The motion and its forces are only those within the cell. By the forces that set off that motion, the phonons' mean energy is 50 meV, and so the Huang–Rhys factor is 20. That makes the band 0.53 eV wide at half its height in the cold, and 0.62 eV at 300 K. The two states' parabolas cross 0.52 eV up, which is the classical barrier to capture without light. Any error in HSE06's gap passes into these energies. Stiff modes rule the phonons' mean energy, so the Huang–Rhys factor is a lower bound. In our tests in GaN, this method's emission peaks were 0.15 to 0.9 eV too low.", "By this method a hole also traps itself in the perfect crystal, by 0.48 eV, so no more than the rest of its depth binds it to the defect.", "These numbers aren't settled, and are only for information. Counted from the valence-band top, the runs put the level (+1/0) at 0.13 eV.", "O₂ is taken as no richer than at 1000 K and 1 bar, and all else is at 0 K. With the Fermi level less than 0.04 eV below the conduction-band bottom its energy is below zero, so it would form until it had pushed the Fermi level back.", "Places off the site weren't searched at a charge of −1, and so small an ion may lie lower at one. This Li has no valence electron left to give once the defect's charge is −1, so at +1 the further holes are on the host's atoms, some of which may have formed a new bond. Only the nearest neighbours are listed, so longer bonds may be left out. HSE06 often makes so wide a gap too narrow, by a few tenths of an eV or, in the widest, by over 2 eV, so levels may lie further from one edge or both than is given, and one just inside the true gap may be missed. The edges' error also passes into the formation energies of charged states, and of those with a shallow or localised carrier.", "The remaining notes are on the crystal's structure and ground state.", "The crystal lies 7 meV per atom above another structure of this formula, a measured one (COD 9014162) in space group Pnma."]}, "run_times": {"this_property": ["Our DFT code, HSE06 single point with band energies (10 atoms, 75 k-points, bands at 3 k-points): 27 s on 16 vCPUs (AMD EPYC).", "Our DFT code, r²SCAN single point with band energies (10 atoms, 5×5×5 k-mesh, bands at 4 k-points): 6 s on 4 vCPUs (AMD EPYC).", "Our DFT code, r²SCAN DFPT Γ-point phonons, permittivity and Born charges with their ground state (10 atoms, 5×5×5 k-mesh, further k-points of its own for the field's response): 19 s on 16 vCPUs (AMD EPYC).", "pydefect, finite-size charge corrections, 18 runs: 2 to 4 s each on 4 vCPUs (AMD EPYC), summing to 46 s.", "Its runs, timed or not, include those on the perfect crystal, and any on an element, but not those behind its hull of competing phases."]}}